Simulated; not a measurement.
{"formula": "Mg6CdZnO8", "space_group": "P4/mmm", "property": "point defect", "of": {"defect": "Cd vacancy"}, "method": {"name": "r²SCAN supercell at one k-point, searched from several starting structures in PBEsol, corrected for its size, and set against HSE06's band edges", "program": "VASP 6.6.1, with our DFT code for the band edges and the permittivity, and pydefect 0.10.1 for the correction", "known_error": "This sort of defect wasn't checked systematically, but donors' levels deeper than 0.1 eV were 0.4 eV from measured ones on average, and anion vacancies' 0.6 eV, and localised holes were up to 0.8 eV too deep; formation energies were 0.5 eV off for Schottky and Frenkel pairs, nearly all in halides, and a like calculation of neutral oxygen vacancies was 0.8 eV off."}, "notes": ["Charges from +2 to −2 were calculated, in a supercell of 80 atoms whose images lie 9.6 Å apart. There, at one mean-value k-point, away from Γ, VASP relaxed 20 defect structures with PBEsol, and then, with r²SCAN, the best at each charge that the defect held. A relaxation stops, often at its first step in the second functional, once it is predicted to gain under 4 meV more in the first or 8 meV in the second, and that gain is counted. One that runs out of steps may have up to 50 meV left. The size correction (after Kumagai and Oba) uses a static permittivity of 12.9 to 15.3 by axis.", "At a charge of 0 or above, the vacancy's holes can bond the anions around it in many ways. So further starting structures brought those anions together, or moved one towards the empty site. The most promising new structures, if any, were also relaxed in r²SCAN, and count where it finds them clearly lower. A still lower one isn't ruled out.", "The remaining notes are on the crystal's structure and ground state.", "The gap of an oxide of Zn, Cd, In or tetravalent Sn in r²SCAN is often half the real one."], "caution": "Some of these results are doubtful; see the notes after them.", "structure": {"cell": {"a": 4.32, "c": 8.57}, "sites": [["Mg", "1a", 0, 0, 0], ["Mg", "1b", 0, 0, 0.5], ["Mg", "4i", 0, 0.5, 0.2565], ["Cd", "1c", 0.5, 0.5, 0], ["Zn", "1d", 0.5, 0.5, 0.5], ["O", "2e", 0, 0.5, 0.5], ["O", "2f", 0, 0.5, 0], ["O", "2g", 0, 0, 0.25], ["O", "2h", 0.5, 0.5, 0.2651]], "relaxed_in": "r²SCAN", "starting_structure": "a calculated one from the Materials Project"}, "values": {"host_band_gap_eV": 2.96, "stable_charges": [0, -1, -2], "further_charges_may_be_stable": true, "transition_levels": [{"charges": "0/-1", "above_valence_band_eV": null, "below_conduction_band_eV": null}, {"charges": "-1/-2", "above_valence_band_eV": 0.36, "below_conduction_band_eV": 2.6}], "formation_energy_with_fermi_level_at_valence_band_top_eV": {"0": null, "-1": 1.86, "-2": 2.22}, "formation_energy_with_fermi_level_in_mid_gap_eV": -0.74, "growth_for_these_energies": {"favours_the_defect": "most", "chemical_potentials_from_elements_at_0_K_eV": {"Cd": -1.41}, "in_equilibrium_with": ["the phases into which the crystal would decompose, in its place", "O₂ gas at 1000 K and 1 bar", "solid CdO from the Materials Project"]}, "opposite_growth": {"chemical_potentials_from_elements_at_0_K_eV": {"Cd": 0.0}, "in_equilibrium_with": ["the phases into which the crystal would decompose, in its place", "elemental Cd"], "adds_to_formation_energy_eV": 1.41}, "unpaired_electrons": {"-1": 1, "-2": 0}}, "ground_state": {"method": "r²SCAN", "program": "our DFT code", "energy_above_hull_meV_per_atom": 79, "magnetic_order": "none"}, "notes_on_the_results": {"notes": ["Aligned by the mean electrostatic potential, HSE06's valence-band top lies 0.78 eV below r²SCAN's, and its conduction-band bottom 0.14 eV above r²SCAN's, whose gap is 2.04 eV with the supercell's settings. Unless it is said below, a deep level stays put while those edges move, so its depth changes by that edge's shift.", "The level (0/−1) isn't given: a further hole may well be held like the one before it, but this method can't show how deeply. At the level (−1/−2) the hole is localised on and around one Zn (one with 6 O neighbours), though it is at the point of spreading. Its energy is taken from the orbital that it empties, in the distorted cell with that orbital filled, since r²SCAN would spread it out, and moves with the valence-band top from r²SCAN to HSE06. In our tests holes that spread this far over their neighbours came out 0.2 to 0.3 eV too deep in a cell of the usual size. It isn't known whether the defect can turn positive.", "At a charge of −2, its 6 nearest O (at first 2.16 to 2.27 Å away) move by under 0.05 Å on average. At a charge of −1 the defect has the localised hole. 26% of its orbital is on one Zn, with 47% in all on four O nearby. The Zn's 6 bonds to O, of 1.98 to 2.18 Å, shorten by between 0.03 and 0.09 Å.", "These energies put the crystal 79 meV per atom above its competing phases of other formulas, so it is taken as level with them, which narrows the chemical potentials' range or fixes them.", "The following capture's numbers are only for information, and aren't settled, since the carrier is loosely trapped, and in GaN such a one's emission came out 0.8 eV too low. At a charge of −1 the defect can capture an electron from the conduction-band bottom, which frees 2.60 eV. The atoms then move, by 1.1 amu^½ Å in mass-weighted distance, and give 0.94 eV to phonons, so the emission peaks at 1.66 eV. Of that relaxation, 0.47 eV is the correction for the cell's size, mostly for the ions' polarisation beyond it. The motion and its forces are only those within the cell. By the forces that set off that motion, the phonons' mean energy is 69 meV, and so the Huang–Rhys factor is 14. That makes the band 0.60 eV wide at half its height in the cold, and 0.64 eV at 300 K. The two states' parabolas cross 0.74 eV up, which is the classical barrier to capture without light. Any error in HSE06's gap passes into these energies.", "These numbers aren't settled, and are only for information. With the Fermi level at the valence-band top, the formation energy came out at 1.82 eV or less at a charge of 0. A bound isn't a run's energy, but that of the next charge with a weakly bound carrier added.", "O₂ is taken as no richer than at 1000 K and 1 bar, and all else is at 0 K. With the Fermi level less than 1.85 eV below the conduction-band bottom its energy is below zero, so it would form until it had pushed the Fermi level back. No growth is in equilibrium with so unstable a crystal. Its own atoms' chemical potentials are on average 0.08 eV higher than those that are used, and one element's may be many times that, which would shift the formation energies, but not the levels.", "HSE06 often makes so wide a gap too narrow, by a few tenths of an eV or, in the widest, by over 2 eV, so levels may lie further from one edge or both than is given, and one just inside the true gap may be missed. The edges' error also passes into the formation energies of charged states, and of those with a shallow or localised carrier.", "Another form of this crystal is 1 meV per atom lower, so this one may be unstable to a distortion that this supercell can't hold."]}, "run_times": {"this_property": ["Our DFT code, r²SCAN single point (16 atoms, 64 k-points): 8 s on 4 vCPUs (Intel Xeon).", "Our DFT code, HSE06 single point (16 atoms, 64 k-points): 21 s on 16 vCPUs (Intel Xeon).", "Our DFT code, r²SCAN single point with band energies (16 atoms, 128 k-points, bands at 4 k-points): 10 s on 4 vCPUs (Intel Xeon).", "Our DFT code, r²SCAN DFPT Γ-point phonons, permittivity and Born charges with their ground state (16 atoms, 64 k-points, further k-points of its own for the field's response): 37 s on 16 vCPUs (AMD EPYC).", "pydefect, finite-size charge corrections, 20 runs: 2 to 5 s each on 4 vCPUs (AMD EPYC), summing to 58 s.", "Its runs, timed or not, include those on the perfect crystal, and any on an element, but not those behind its hull of competing phases."]}}